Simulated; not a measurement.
{"title": "the dangling bond of (*Si)₃Si• taking Cl from BCl₃, on Si(111), with one F on each top Si atom", "sort": "a dangling bond's halogenation", "process": "chemical etching, by neutral molecules or atoms in a vacuum, with no ions, light or solvent", "equation": "(*Si)₃Si• + BCl₃(g) → (*Si)₃SiCl + BCl₂(g)", "notation": "A star marks an atom that is bound to the rest of the solid, a dot a dangling bond, and (g) one molecule or atom in the gas.", "surface": "Si(111), with one F on each top Si atom. On the reacting Si atom, F was taken off, which leaves a dangling bond.", "molecules": ["BCl₃, boron trichloride"], "series": [{"series": "A dangling bond takes a halogen from a molecule (the surface: Si(111), with one F on each top Si atom; the site: 1; the atom's end groups: none; the atom's bonds to the solid: 3)", "what_changes": "the etchant", "here": "BCl₃"}, {"series": "A dangling bond takes a halogen from a molecule (the etchant: BCl₃; the atom's end groups: none; the atom's bonds to the solid: 3)", "what_changes": "the surface and its site", "here": "Si(111), with one F on each top Si atom; site 1; (*Si)₃Si"}], "method": {"slab": "The slab was cut from the bulk crystal, with 3 bilayers and an H-capped back. The lowest bilayer and its H are held. For this record DFT relaxed all but the 27 held atoms of the slab's 71 (Si₅₄H₉F₈), in a periodic cell of 11.53 by 11.53 Å at 120° (1.15 nm²) that is 27.5 Å high.", "dft": "Plane-wave PAW DFT, with a cutoff of 570 eV (around which the plane waves fade out), a 2×2 mesh of k-points shifted from Γ by 0.5 and 0.5 of a step, Gaussian smearing of 0.01 eV and a dipole correction. Each gas is one molecule in a box, at the same cutoff. Structures were converged on r²SCAN+rVV10's own forces, to 0.03 eV/Å unless a doubt says otherwise, by our optimiser, in which a learned potential only chooses the next point. Each energy is then a single point with a search for lower electronic states, magnetic ones included. The values in HSE06-D3(BJ), rev-vdW-DF2 and RPBE are such single points on r²SCAN+rVV10's structures, and not those methods' own minima or saddles. RPBE has no dispersion term, so can put a state that dispersion binds, as it does a large adsorbed molecule, far too high. The values on a finer k-mesh are single points on the same structures.", "search": "Paths were searched with the potential PET-MAD (PET-MAD-S 1.6, learned from r²SCAN without spin), with D3(BJ) added. From 1 choice of reacting atoms it relaxed 80 poses with the bonds half made, tried to climb from 16 of them to saddles, and drove the bonds from 26 other starts, and found 2 paths, repeats included. One of the lowest paths was then tried in DFT. Each saddle has a negative curvature in DFT, and was followed down on both sides. A lower path, or another reaction altogether, may exist. Any barrier between the gas and the path's start wasn't searched for in DFT. Beside those counts, a second search from 40 new starts, with another learned potential, offered DFT one further path. The path that is given came from it. The lowest product was also sought by a second search, from new starts.", "clusters": "A value “on a cluster” is the slab's in HSE06-D3(BJ), plus the named method's less HSE06-D3(BJ)'s on H9BCl3Si4, which is cut from each structure around the reacting atoms, with H on its 9 cut bonds. A gas is its own cluster. Those runs are the DFT code's, all-electron and scalar-relativistic, with the functionals in x2c-TZVPPall with added diffuse functions, and with no counterpoise correction. CCSD(T) is on restricted Hartree–Fock orbitals, with a frozen core and frozen natural orbitals, in x2c-TZVPPall, and MP2 adds the step to x2c-QZVPPall with diffuse functions, without extrapolating. Whatever the cluster leaves out, such as most of a molecule's binding by dispersion, stays the hybrid's. As a test of the cut, the change from r²SCAN+rVV10 to HSE06-D3(BJ) in the barrier differs by 0.08 eV between cluster and slab, or 7% of that value.", "zero_point_terms": "They are harmonic, from the vibrations of 8 atoms at and around the reacting bonds, with all the others held.", "warnings": "The optimiser's points go through the program's interface for dynamics, which can warn of a trajectory's energy whenever the search jumps to an unrelated structure. A real change of electronic state at a given structure shows against its single point, and is then listed as a doubt."}, "known_errors": ["For five abstractions of H from silanes and germane by H or Br atoms in the gas, whose measured activation energies are 0.03 to 0.22 eV, r²SCAN+rVV10 and HSE06-D3(BJ) gave no barrier, and CCSD(T) on r²SCAN+rVV10's paths was 67% too low, so all missed our mark.", "In a random 44 steps with a whole barrier, a harder search from another seed moved that by a mean 0.04 eV (3%), and lowered no highest saddle by over 0.05 eV, but in two it found only a barrier 0.3 or 0.5 eV (5 or 48%) higher. Of eight with a partial or stray path, it lowered one by 1.05 eV (75% of those barriers' mean). Of 11 with no barrier, it gave a saddle in one. ", "Energies are electronic ones, extrapolated to no smearing, with no zero-point, thermal or entropy terms and no spin–orbit coupling. They hold for this slab and coverage, and the slab's size wasn't varied for this case."], "doubts": ["Semilocal DFT spreads an unpaired electron too widely, which usually lowers a radical's barriers, and can remove them.", "The full, ordered layer is an idealised ending."], "reacting_bonds": {"mechanism_searched": "The reacting Si atom takes Cl from the molecule, whose rest leaves as a radical.", "site_and_mechanism": "directly", "bonds_to_form": ["Si46–Cl73"], "bonds_to_break": ["Cl73–B72"]}, "outcome": "One saddle was found on the path. The step's largest rise is from the path's start to the products apart.", "values": [{"quantity": "barrier", "definition": "The energy of the saddle less that of the path's start.", "eV": {"r²SCAN+rVV10": 1.03, "CCSD(T) on a cluster": 1.28, "HSE06-D3(BJ)": 1.18, "rev-vdW-DF2": 0.98, "RPBE": 1.08, "ωB97M-V on a cluster": 1.31, "r²SCAN+rVV10 on a finer k-mesh": 1.03}, "agreement": "The slab's 3 methods with dispersion span 0.20 eV, or 19% of r²SCAN+rVV10's value.", "zero_point_term_to_add_eV": {"r²SCAN+rVV10": -0.04}}, {"quantity": "saddle's energy from the gas", "definition": "The energy of the saddle less that of the reactants apart. It's negative where the saddle lies below the gas's level.", "eV": {"r²SCAN+rVV10": 0.73, "CCSD(T) on a cluster": 0.97, "HSE06-D3(BJ)": 0.83, "rev-vdW-DF2": 0.71, "RPBE": 1.21, "ωB97M-V on a cluster": 1.0, "r²SCAN+rVV10 on a finer k-mesh": 0.73}, "agreement": "The slab's 3 methods with dispersion agree on the sign, and span 0.12 eV, or 16% of r²SCAN+rVV10's value. RPBE, without dispersion, has the same sign as r²SCAN+rVV10.", "zero_point_term_to_add_eV": {"r²SCAN+rVV10": -0.03}}, {"quantity": "reverse barrier", "definition": "The energy of the saddle less that of the path's end.", "eV": {"r²SCAN+rVV10": 0.08, "CCSD(T) on a cluster": 0.25, "HSE06-D3(BJ)": 0.14, "rev-vdW-DF2": -0.01, "RPBE": 0.08, "ωB97M-V on a cluster": 0.25, "r²SCAN+rVV10 on a finer k-mesh": 0.08}, "agreement": "The slab's 3 methods with dispersion lie on both sides of zero, and span 0.15 eV.", "zero_point_term_to_add_eV": {"r²SCAN+rVV10": 0.0}}, {"quantity": "largest rise", "definition": "Each method's own largest rise from one state to a later one, between the reactants and the products, among the states that it calculated. In r²SCAN+rVV10 it's from the path's start to the products apart.", "eV": {"r²SCAN+rVV10": 1.15, "CCSD(T) on a cluster": 1.28, "HSE06-D3(BJ)": 1.28, "rev-vdW-DF2": 1.19, "RPBE": 1.21, "ωB97M-V on a cluster": 1.31, "r²SCAN+rVV10 on a finer k-mesh": 1.15}, "agreement": "The slab's 3 methods with dispersion span 0.13 eV, or 11% of r²SCAN+rVV10's value.", "zero_point_term_to_add_eV": {"r²SCAN+rVV10": -0.05}}, {"quantity": "adsorption energy", "definition": "The energy of the path's start less that of the reactants apart. It's negative where the gas binds, before it reacts. Only places near the reacting sites were searched.", "eV": {"r²SCAN+rVV10": -0.29, "CCSD(T) on a cluster": -0.31, "HSE06-D3(BJ)": -0.35, "rev-vdW-DF2": -0.28, "RPBE": 0.14, "ωB97M-V on a cluster": -0.31, "r²SCAN+rVV10 on a finer k-mesh": -0.29}, "agreement": "The slab's 3 methods with dispersion agree on the sign, and span 0.07 eV, or 24% of r²SCAN+rVV10's value. RPBE, without dispersion, has the opposite sign to r²SCAN+rVV10.", "zero_point_term_to_add_eV": {"r²SCAN+rVV10": 0.01}}, {"quantity": "reaction energy", "definition": "The energy of the products apart less that of the reactants apart. It's negative where the step releases energy. The surface after was relaxed from this path's end, and may not be in its lowest form.", "eV": {"r²SCAN+rVV10": 0.85, "CCSD(T) on a cluster": 0.92, "HSE06-D3(BJ)": 0.93, "rev-vdW-DF2": 0.92, "RPBE": 1.05, "ωB97M-V on a cluster": 0.96, "r²SCAN+rVV10 on a finer k-mesh": 0.85}, "agreement": "The slab's 3 methods with dispersion agree on the sign, and span 0.08 eV, or 9% of r²SCAN+rVV10's value. RPBE, without dispersion, has the same sign as r²SCAN+rVV10.", "zero_point_term_to_add_eV": {"r²SCAN+rVV10": -0.04}}, {"quantity": "reaction energy before anything leaves", "definition": "The energy of the path's end less that of the reactants apart.", "eV": {"r²SCAN+rVV10": 0.65, "CCSD(T) on a cluster": 0.72, "HSE06-D3(BJ)": 0.69, "rev-vdW-DF2": 0.72, "RPBE": 1.13, "ωB97M-V on a cluster": 0.75, "r²SCAN+rVV10 on a finer k-mesh": 0.65}, "agreement": "The slab's 3 methods with dispersion agree on the sign, and span 0.07 eV, or 11% of r²SCAN+rVV10's value. RPBE, without dispersion, has the same sign as r²SCAN+rVV10.", "zero_point_term_to_add_eV": {"r²SCAN+rVV10": -0.03}}, {"quantity": "desorption energy of what leaves", "definition": "The energy of the products apart less that of the path's end. It includes the surface's relaxation afterwards, and no barrier to it was searched for.", "eV": {"r²SCAN+rVV10": 0.2, "CCSD(T) on a cluster": 0.2, "HSE06-D3(BJ)": 0.23, "rev-vdW-DF2": 0.2, "RPBE": -0.09, "ωB97M-V on a cluster": 0.2, "r²SCAN+rVV10 on a finer k-mesh": 0.2}, "agreement": "The slab's 3 methods with dispersion agree on the sign, and span 0.03 eV, or 15% of r²SCAN+rVV10's value. RPBE, without dispersion, has the opposite sign to r²SCAN+rVV10.", "zero_point_term_to_add_eV": {"r²SCAN+rVV10": -0.01}}], "rate_constants": {"about": "log₁₀ of rates in s⁻¹ over one saddle at one site, by harmonic transition-state theory. Each takes its method's energies, and r²SCAN+rVV10's quantum vibrations of the atoms that the zero-point terms cover, with those under 50 cm⁻¹ raised to that. The spread is that of the methods with dispersion. It isn't the whole error, since tunnelling, other paths, anharmonic motion and the other atoms' entropy are left out. None is given where a barrier is too low for the theory, or from a molecule that the method binds by under 3kT. They haven't been checked against measurements, and aren't rates of growth or etching.", "tables": [{"of": "From the gas over the saddle. It's for a free site and an ideal gas at 1 Torr, and holds while adsorbed molecules mostly desorb again. None is given where they would mostly fill the site. The products lie above this saddle, so the whole step can be far slower.", "rates": [{"celsius": 25, "log10_per_second": {"r²SCAN+rVV10": -10.7, "CCSD(T) on a cluster": -14.7, "HSE06-D3(BJ)": -12.3, "rev-vdW-DF2": -10.3, "RPBE": -18.8, "ωB97M-V on a cluster": -15.2}, "spread_in_decades": 4.9}, {"celsius": 250, "log10_per_second": {"r²SCAN+rVV10": -5.0, "CCSD(T) on a cluster": -7.3, "HSE06-D3(BJ)": -6.0, "rev-vdW-DF2": -4.8, "RPBE": -9.7, "ωB97M-V on a cluster": -7.6}, "spread_in_decades": 2.8}, {"celsius": 600, "log10_per_second": {"r²SCAN+rVV10": -1.8, "CCSD(T) on a cluster": -3.2, "HSE06-D3(BJ)": -2.4, "rev-vdW-DF2": -1.7, "RPBE": -4.6, "ωB97M-V on a cluster": -3.3}, "spread_in_decades": 1.6}]}, {"of": "From the path's start over the saddle. The molecule can desorb instead, so this doesn't rank gases by how readily they react. The products lie above this saddle, so the whole step can be far slower.", "rates": [{"celsius": 25, "log10_per_second": {"r²SCAN+rVV10": -4.3, "CCSD(T) on a cluster": -8.5, "HSE06-D3(BJ)": -6.8, "rev-vdW-DF2": -3.5, "RPBE": null, "ωB97M-V on a cluster": -9.1}, "spread_in_decades": 5.6}, {"celsius": 250, "log10_per_second": {"r²SCAN+rVV10": 3.1, "CCSD(T) on a cluster": 0.7, "HSE06-D3(BJ)": 1.6, "rev-vdW-DF2": 3.5, "RPBE": null, "ωB97M-V on a cluster": 0.3}, "spread_in_decades": 3.2}, {"celsius": 600, "log10_per_second": {"r²SCAN+rVV10": 7.0, "CCSD(T) on a cluster": 5.6, "HSE06-D3(BJ)": 6.1, "rev-vdW-DF2": 7.2, "RPBE": null, "ωB97M-V on a cluster": 5.3}, "spread_in_decades": 1.9}]}, {"of": "Backwards from the path's end over the saddle. The molecule can desorb instead, so this doesn't rank gases by how readily they react.", "rates": [{"celsius": 25, "log10_per_second": {"r²SCAN+rVV10": 10.6, "CCSD(T) on a cluster": 7.7, "HSE06-D3(BJ)": 9.7, "rev-vdW-DF2": null, "RPBE": null, "ωB97M-V on a cluster": 7.8}}, {"celsius": 250, "log10_per_second": {"r²SCAN+rVV10": 11.2, "CCSD(T) on a cluster": 9.5, "HSE06-D3(BJ)": 10.6, "rev-vdW-DF2": null, "RPBE": null, "ωB97M-V on a cluster": 9.6}}]}]}, "notes": ["A separate search over sites and conformers found no product of this equation alone that lies more than 0.05 eV below this path's."], "states": {"about": "All of these are r²SCAN+rVV10's, unless a key names another method. An atom's number is its place in the cell, and a bonded neighbour is any atom within about 1.3 times the sum of the covalent radii, which at a saddle can be a mere contact. Energies count from the surface before the step, with any arriving gas far away. An imaginary wavenumber is from DFT's curvature along a direction that the optimiser's model gave, so its size is a lower limit. Bader's charges are left out where their basins were doubtful, and on a slab with covalent bonds between like atoms, where their signs can mislead. Löwdin's are on another scale, and are too positive by the electrons that their orbitals miss, as their mean shows. Atoms' moments are Hirshfeld's. A slab's gap and edges are those of the whole thin slab at its k-points, surface states and underside included, so they aren't the material's own. Those points omit Γ, so they can overstate even the slab's gap, and serve only to compare states. Where a molecule has no bound empty level, its LUMO is a state of its box. The dipole is the whole cell's, and is positive where its positive end is on top.", "in_order": [{"state": "the surface before the step", "is": "a minimum", "bonded_neighbours_Å": {"Si46": "Si45 2.32, Si43 2.32, Si37 2.33"}, "loewdin_charges_e": {"Si46": 0.08, "mean of all atoms": 0.05}, "moments_muB": {"cell": 1.0, "Si46": 0.6}, "gap_eV": {"r²SCAN+rVV10": 1.18, "HSE06-D3(BJ)": 1.57}, "band_edges_from_the_vacuum_eV": {"r²SCAN+rVV10": {"highest_filled": -6.63, "lowest_empty": -5.45}, "HSE06-D3(BJ)": {"highest_filled": -6.97, "lowest_empty": -5.4}}, "dipole_e_Å": -1.08}, {"state": "the arriving gas", "is": "a molecule of BCl₃", "lengths_Å": {"Cl73–B72": 1.74}, "bonded_neighbours_Å": {"B72": "Cl73 1.74, Cl74 1.74, Cl75 1.74", "Cl73": "B72 1.74"}, "loewdin_charges_e": {"B72": 0.2, "Cl73": 0.01, "mean of all atoms": 0.06}, "homo_lumo_gap_eV": {"r²SCAN+rVV10": 5.6, "HSE06-D3(BJ)": 6.52}}, {"state": "the path's start", "is": "a minimum", "energy_eV": -0.29, "lengths_Å": {"Si46–Cl73": 3.48, "Cl73–B72": 1.76}, "bonded_neighbours_Å": {"Si46": "Si45 2.32, Si37 2.32, Si43 2.32", "B72": "Cl75 1.73, Cl74 1.73, Cl73 1.76", "Cl73": "B72 1.76"}, "loewdin_charges_e": {"Si46": 0.08, "B72": 0.19, "Cl73": -0.01, "mean of all atoms": 0.05}, "moments_muB": {"cell": 1.0, "Si46": 0.57}, "gap_eV": {"r²SCAN+rVV10": 1.18, "HSE06-D3(BJ)": 1.51}, "dipole_e_Å": -1.01}, {"state": "the saddle", "is": "a saddle", "energy_eV": 0.73, "lengths_Å": {"Si46–Cl73": 2.16, "Cl73–B72": 2.39}, "angles_deg": {"B72–Cl73–Si46": 147}, "imaginary_wavenumber_per_cm": 199, "bonded_neighbours_Å": {"Si46": "Cl73 2.16, Si37 2.34, Si43 2.34, Si45 2.34", "B72": "Cl74 1.71, Cl75 1.71", "Cl73": "Si46 2.16"}, "loewdin_charges_e": {"Si46": 0.3, "B72": 0.09, "Cl73": -0.12, "mean of all atoms": 0.05}, "moments_muB": {"cell": 1.0, "B72": 0.48, "Si46": 0.12}, "gap_eV": {"r²SCAN+rVV10": 0.25, "HSE06-D3(BJ)": 0.51}, "dipole_e_Å": -0.92}, {"state": "the path's end", "is": "a minimum", "energy_eV": 0.65, "lengths_Å": {"Si46–Cl73": 2.07, "Cl73–B72": 3.23}, "bonded_neighbours_Å": {"Si46": "Cl73 2.07, Si37 2.34, Si43 2.34, Si45 2.34", "B72": "Cl74 1.72, Cl75 1.72", "Cl73": "Si46 2.07"}, "loewdin_charges_e": {"Si46": 0.39, "B72": 0.06, "Cl73": -0.17, "mean of all atoms": 0.05}, "moments_muB": {"cell": 1.0, "B72": 0.7, "Cl74": 0.12, "Cl75": 0.12}, "gap_eV": {"r²SCAN+rVV10": 0.19, "HSE06-D3(BJ)": 0.69}, "dipole_e_Å": -1.12}, {"state": "the surface after the step", "is": "a minimum", "lengths_Å": {"Si46–Cl73": 2.06}, "bonded_neighbours_Å": {"Si46": "Cl73 2.06, Si37 2.34, Si45 2.34, Si43 2.34", "Cl73": "Si46 2.06"}, "loewdin_charges_e": {"Si46": 0.4, "Cl73": -0.18, "mean of all atoms": 0.05}, "gap_eV": {"r²SCAN+rVV10": 1.3, "HSE06-D3(BJ)": 1.73}, "band_edges_from_the_vacuum_eV": {"r²SCAN+rVV10": {"highest_filled": -6.69, "lowest_empty": -5.39}, "HSE06-D3(BJ)": {"highest_filled": -7.06, "lowest_empty": -5.33}}, "dipole_e_Å": -1.13}, {"state": "the leaving gas", "is": "a molecule of BCl₂", "bonded_neighbours_Å": {"B72": "Cl75 1.72, Cl74 1.72"}, "loewdin_charges_e": {"B72": 0.08, "mean of all atoms": 0.06}, "moments_muB": {"molecule": 1.0, "B72": 0.74, "Cl74": 0.13, "Cl75": 0.13}, "homo_lumo_gap_eV": {"r²SCAN+rVV10": 2.77, "HSE06-D3(BJ)": 3.63}}]}, "structures": {"about": "Positions in Å of the reacting groups and the atoms that hold them, with the vacuum along +z. The minima and saddles are r²SCAN+rVV10's. The slab is periodic in its plane, so two bonded atoms may be printed a cell apart.", "the path's start": "Si37 5.76 5.54 13.78; Si43 1.93 5.54 13.78; Si45 3.84 2.22 13.77; Si46 3.85 4.43 14.47; B72 2.74 6.78 18.56; Cl73 3.60 5.46 17.79; Cl74 1.08 6.57 19.01; Cl75 3.58 8.26 18.88", "the saddle": "Si37 5.76 5.55 13.77; Si43 1.92 5.55 13.76; Si45 3.84 2.23 13.78; Si46 3.84 4.45 14.53; B72 3.07 5.79 18.61; Cl73 3.78 4.56 16.69; Cl74 1.37 5.64 18.83; Cl75 4.04 7.18 18.84", "the path's end": "Si37 5.76 5.55 13.77; Si43 1.92 5.55 13.76; Si45 3.84 2.22 13.77; Si46 3.84 4.44 14.53; B72 2.77 6.33 19.00; Cl73 3.83 4.46 16.59; Cl74 1.06 6.21 18.90; Cl75 3.70 7.78 18.89"}, "run_times": ["r²SCAN+rVV10 relaxation, with the learned potential PET-MAD choosing the steps, 9 runs (71 to 75 atoms): 46 to 467 s each on 16 vCPUs (AMD EPYC, Intel Xeon).", "r²SCAN+rVV10 single point, with a search for lower electronic states, 13 runs (71 to 75 atoms): 81 to 768 s each on 16 vCPUs (AMD EPYC, Intel Xeon).", "search for the step's paths with the learned potential PET-MAD and D3(BJ) (75 atoms): 1,811 s on 16 vCPUs (AMD EPYC).", "starts for a second search with the learned potential PET-MAD and D3(BJ) (75 atoms): 163 s on 8 vCPUs (Intel Xeon).", "searches for saddles and their ends with a learned potential, and not DFT (75 atoms): 26 s on one shared H100.", "single points on a second search's paths with the learned potential PET-MAD and D3(BJ) (75 atoms): 28 s on 4 vCPUs (Intel Xeon).", "r²SCAN+rVV10 relaxation of a molecule in the DFT code, with the learned potential PET-MAD choosing the steps, 2 runs (3 to 4 atoms): 28 to 40 s each on 8 vCPUs (AMD EPYC, Intel Xeon).", "r²SCAN+rVV10 single point of a molecule in the DFT code, with a search for lower electronic states, 4 runs (3 to 4 atoms): 25 to 130 s each on 8 vCPUs (AMD EPYC, Intel Xeon).", "r²SCAN+rVV10 search for saddles and their ends in the DFT code, with the learned potential PET-MAD choosing the steps (75 atoms): 2,231 s on 16 vCPUs (Intel Xeon).", "search for the lowest product with the learned potential PET-MAD and D3(BJ) (75 atoms): 58 s on 16 vCPUs (AMD EPYC).", "first guesses at the step's saddles with the learned potential PET-MAD and D3(BJ) (75 atoms): 227 s on 16 vCPUs (AMD EPYC).", "relaxations with a learned potential, and not DFT (72 atoms): 13 s on one shared H100.", "checks of the proposed structures with the learned potential PET-MAD and D3(BJ) (75 atoms): 30 s on 8 vCPUs (AMD EPYC).", "rev-vdW-DF2 single point of a molecule in the DFT code, with a search for lower electronic states, 2 runs (3 to 4 atoms): 21 to 56 s each on 8 vCPUs (Intel Xeon).", "RPBE single point of a molecule in the DFT code, with a search for lower electronic states, 2 runs (3 to 4 atoms): 13 to 83 s each on 8 vCPUs (AMD EPYC, Intel Xeon).", "HSE06-D3(BJ) single point of a molecule in the DFT code, with a search for lower electronic states, 2 runs (3 to 4 atoms): 34 to 36 s each on 8 vCPUs (AMD EPYC, Intel Xeon).", "rev-vdW-DF2 single point, with a search for lower electronic states (71 atoms): 54 s on 16 vCPUs (AMD EPYC).", "RPBE single point, with a search for lower electronic states (71 atoms): 51 s on 16 vCPUs (AMD EPYC).", "HSE06-D3(BJ) single point, with a search for lower electronic states (71 atoms): 17 s on one H200.", "rev-vdW-DF2 single points on 4 structures in the DFT code, with a search for lower electronic states (75 atoms): 457 s on 16 vCPUs (Intel Xeon).", "RPBE single points on 4 structures in the DFT code, with a search for lower electronic states (75 atoms): 1,026 s on 16 vCPUs (Intel Xeon).", "HSE06-D3(BJ) single points on 4 structures in the DFT code, with a search for lower electronic states (75 atoms): 5,054 s on 16 vCPUs (Intel Xeon).", "r²SCAN+rVV10 single points on 4 structures in the DFT code, with a search for lower electronic states (75 atoms): 2,421 s on 16 vCPUs (Intel Xeon).", "r²SCAN+rVV10 force constants by finite differences in the DFT code, 5 runs (71 to 75 atoms): 317 to 2,992 s each on 16 vCPUs (AMD EPYC, Intel Xeon).", "r²SCAN+rVV10 force constants by finite differences in the DFT code, 2 runs (3 to 4 atoms): 108 to 276 s each on 8 vCPUs (AMD EPYC, Intel Xeon).", "single points of a molecule or a capped cluster in HSE06-D3(BJ), ωB97M-V, r²SCAN+rVV10, in a triple-zeta basis, in the DFT code, 7 runs (3 to 17 atoms): 8 to 67 s each on 8 vCPUs (AMD EPYC, Intel Xeon).", "CCSD(T) of a molecule or a capped cluster in a triple-zeta basis, with MP2 in a quadruple-zeta one, in the DFT code, 4 runs (3 to 14 atoms): 27 to 151 s each on 8 vCPUs (AMD EPYC, Intel Xeon).", "CCSD(T) of a molecule or a capped cluster in a triple-zeta basis, with MP2 in a quadruple-zeta one, in the DFT code, 3 runs (17 atoms): 239 to 1,442 s each on 16 vCPUs (Intel Xeon, Intel Xeon 6975P-C)."]}